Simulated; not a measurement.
{"material": "amorphous SiO₂/largely crystalline HfO₂ with an oxide layer of 75% P and 25% Pr", "family": "dipole layers between amorphous silica and largely crystalline hafnia", "design": {"dopant": "P", "codopant": "Pr", "share": 25}, "added_cations_1e14_per_cm2": {"P": 5.44, "Pr": 1.81}, "method": "Learned potentials made this structure. NEP89 quenched the two films, and PET-MAD relaxed them, and then, with every mass set to 25 u, melted the middle of the stack at 5000 K, held it at 3200 K for 4.5 ps, cooled it to 1400 K in 9 ps and then to 100 K, and relaxed it. r²SCAN in our DFT code at 500 eV (PAW, Γ point, dipole correction) then relaxed it for up to 12 steps, towards 0.12 eV/Å. Atoms tagged 0 stayed where the potentials put them, and those tagged 2 moved as one body. The undoped stacks' and crystalline oxides' values were calculated beforehand in our DFT code, with the same PAW files. A threshold shift is the vacuum step of a blank, which is the same stack with a layer of HfO₂, less this stack's. The learned potential is poor for open 4f shells, so it melted La in place of Pr, and only the DFT relaxation tells the two apart. There Pr is trivalent, with its 4f electrons held in the core, so their levels are left out of the gap. In trials with P alone, no chain of bonds joined the silica to the hafnia in 3 of 16 cells. The shift of such a cell is that of two separate faces with the oxide between them, and not of a bonded gate stack.", "check_against_measurements": "This method missed its check: for six elements, differences between mean shifts were 0.32 V off, where 0.25 was allowed and predicting no change gives 0.44. That supports a large change's direction, and not its size. The other quantities are unchecked. No measured shift was compared for P. No measured shift was compared for Pr.", "limits": "There is no silicon channel, gate metal or fixed charge, and the layer was put at the interface by hand. The potentials have no explicit long-range electrostatics. PET-MAD's energies favour large dipoles more than r²SCAN's do, so it probably exaggerates differences between layers. The slab's free faces can set its gap. The melt's height is fixed by an assumed volume for each oxide, which the added thickness mostly repeats.", "note": "This is one small glass. Its step scatters from glass to glass by 0.6 to 1.2 V, depending on the layer, so only the mean of many is a prediction. A state's shares are as our DFT code divides it among the atoms, and another division would give other shares.", "caution": "Some of these results are doubtful; see the notes after them.", "zero_of_the_shifts": "The blank only adds HfO₂ to HfO₂, which should shift nothing, yet its vacuum step lies 0.26 ± 0.05 V from that of the stack with no layer, for an unknown cause. So the zero of these shifts is unsure by about that much, and those from the blank were mostly more negative than the measured ones.", "threshold_shift_of_all_cells_V": {"mean": -0.481, "standard_error": 0.098, "cells": 127, "mean_from_the_stack_with_no_layer": -0.208}, "r2SCAN": {"vacuum_step_hafnia_less_silica_eV": 0.121, "slab_gap_eV": 3.694, "highest_filled_state_shares": {"Si": 0.0, "O": 0.96, "Hf": 0.04, "Pr": 0.0, "P": 0.0}, "lowest_empty_state_shares": {"Si": 0.0, "O": 0.39, "Hf": 0.56, "Pr": 0.03, "P": 0.01}, "threshold_shift_V": -1.647, "largest_force_left_eV_per_angstrom": 0.176, "dopants": {"P": {"effective_coordination_number": 3.92, "oxygen_bond_angstrom": 1.535, "share_of_its_oxygens_on_Si": 0.09, "share_of_its_oxygens_on_Hf": 0.68}, "Pr": {"effective_coordination_number": 5.53, "oxygen_bond_angstrom": 2.423, "share_of_its_oxygens_on_Si": 0.31, "share_of_its_oxygens_on_Hf": 0.46}}, "Si_O_Si_bridges": 45, "oxygens_on_one_Si": 6, "O_O_bonds": 0}, "structure_from_the_learned_potentials": {"cell_angstrom": [10.5, 10.5, 30.0], "elements": "Si Si O O Si O Si O Si Si O O O O O O Si O O Si O O Si O O O O O Si O O O O Si O O Si Si O O Si O Si Si O O Si Si O O O O O O Si O O O O O O O Si O O Si O Si Si O O Si O O O Hf Hf O Hf Hf O Hf Hf O O O O O O Hf O O O O O O O O O Hf Hf O O O Hf Hf O O O Hf O O O O Hf O Hf O O Hf Hf O Hf Hf Hf Hf O O O O O Hf O Hf O O O O O Hf O O O Hf Pr P O O P O O O O O O O O O O O Pr P P O O P O O O P", "tags": "10101111000111100010000110110000000110011110001110101001110001100001000111221222111212212211122122212112111212222121112212112121112222112121112211111111111111111111111111", "positions_angstrom": [[0.711, 3.687, 11.606], [3.743, 7.962, 6.077], [10.03, 7.74, 12.421], [6.683, 7.696, 7.972], [9.567, 6.324, 11.698], [1.282, 7.884, 9.39], [6.446, 10.164, 11.931], [2.713, 5.626, 9.151], [7.82, 4.75, 7.13], [2.595, 2.684, 7.407], [5.491, 1.182, 6.244], [4.367, 2.876, 12.759], [5.729, 4.892, 12.408], [2.007, 0.63, 13.176], [5.881, 10.025, 10.417], [7.615, 5.301, 8.649], [2.109, 6.927, 8.387], [10.08, 1.79, 8.243], [6.211, 6.692, 10.441], [6.416, 6.373, 8.857], [4.412, 10.348, 8.206], [3.906, 3.559, 7.726], [4.159, 0.345, 6.669], [6.706, 1.121, 12.45], [7.729, 9.153, 12.103], [9.396, 4.462, 6.967], [6.897, 3.241, 18.368], [5.168, 9.598, 12.947], [6.806, 7.455, 6.36], [1.114, 6.364, 7.255], [6.284, 1.548, 8.74], [2.072, 2.208, 8.843], [2.573, 7.153, 5.225], [4.028, 4.717, 8.847], [5.128, 5.672, 8.194], [0.039, 3.42, 10.159], [10.163, 8.015, 9.431], [6.64, 1.864, 7.175], [7.368, 5.939, 6.105], [2.294, 3.427, 11.414], [0.686, 1.005, 12.32], [0.265, 5.219, 12.067], [9.342, 9.189, 11.933], [9.496, 8.738, 6.432], [3.752, 9.564, 5.777], [1.523, 3.654, 6.733], [4.661, 4.341, 13.523], [0.59, 2.044, 9.461], [4.481, 4.029, 10.237], [0.493, 5.216, 5.037], [8.073, 5.973, 12.171], [6.892, 3.44, 6.897], [0.215, 2.553, 12.666], [9.544, 8.254, 7.994], [1.056, 6.641, 5.663], [9.601, 6.639, 10.116], [9.684, 9.251, 10.353], [0.805, 0.981, 10.679], [3.296, 7.754, 7.642], [2.926, 1.389, 6.516], [8.011, 1.134, 6.777], [10.066, 10.392, 12.689], [3.828, 2.89, 11.201], [10.473, 7.84, 5.48], [5.292, 7.533, 5.745], [9.605, 1.288, 6.749], [10.063, 10.273, 6.367], [5.152, 0.62, 9.459], [0.107, 3.94, 6.029], [7.954, 8.522, 5.89], [10.096, 2.412, 5.641], [6.486, 6.197, 11.953], [2.544, 6.8, 16.217], [5.988, 9.264, 21.196], [1.944, 4.056, 23.146], [8.664, 0.555, 24.528], [6.216, 4.903, 16.909], [4.662, 7.56, 22.952], [3.417, 0.557, 24.537], [6.078, 2.306, 23.427], [6.104, 5.872, 21.282], [0.295, 9.185, 17.452], [10.15, 4.04, 20.794], [9.915, 4.059, 22.941], [8.302, 4.019, 20.509], [9.914, 0.558, 22.945], [4.713, 2.31, 24.904], [3.144, 0.384, 20.589], [4.663, 0.56, 22.949], [0.831, 5.807, 23.427], [0.502, 5.826, 21.234], [0.16, 4.466, 18.837], [6.047, 2.265, 21.258], [9.912, 7.558, 22.942], [1.943, 7.559, 23.147], [0.727, 0.255, 18.594], [9.961, 2.309, 24.902], [7.521, 9.308, 24.951], [7.521, 5.803, 24.956], [6.524, 7.539, 20.106], [6.078, 9.307, 23.429], [4.415, 3.964, 17.316], [9.192, 2.232, 17.724], [2.27, 2.307, 24.963], [0.656, 2.846, 17.349], [5.095, 0.549, 20.792], [0.695, 7.716, 18.872], [2.272, 9.308, 24.962], [3.317, 5.205, 13.67], [3.416, 7.557, 24.539], [7.193, 0.557, 23.136], [4.663, 4.064, 22.952], [1.943, 0.557, 23.149], [6.317, 5.694, 18.754], [0.83, 2.306, 23.431], [5.076, 6.557, 16.296], [5.459, 10.058, 17.403], [5.127, 0.755, 18.856], [9.962, 9.303, 24.902], [8.667, 7.553, 24.528], [6.322, 4.128, 20.33], [7.52, 2.304, 24.95], [1.292, 0.546, 20.495], [1.105, 5.893, 17.804], [0.829, 9.306, 23.43], [10.265, 7.614, 20.795], [7.193, 4.057, 23.137], [0.923, 4.515, 16.38], [4.34, 0.579, 15.691], [0.65, 9.326, 21.259], [7.19, 7.555, 23.144], [3.416, 4.057, 24.538], [9.962, 5.804, 24.899], [8.666, 4.054, 24.526], [1.379, 9.36, 15.835], [0.662, 2.331, 21.151], [4.713, 5.808, 24.913], [8.47, 7.663, 20.148], [2.27, 5.808, 24.958], [2.443, 0.383, 15.111], [8.931, 9.576, 16.91], [2.826, 5.34, 18.642], [4.715, 9.309, 24.908], [6.076, 5.804, 23.435], [6.24, 1.69, 14.589], [4.568, 8.182, 13.169], [5.47, 4.025, 14.868], [4.009, 8.167, 14.679], [9.086, 6.716, 15.577], [8.668, 8.129, 14.92], [10.145, 7.111, 16.67], [7.874, 6.062, 16.182], [4.315, 3.704, 19.812], [9.815, 5.978, 14.494], [7.563, 3.298, 16.099], [8.279, 0.147, 14.697], [5.824, 7.284, 13.04], [6.108, 8.602, 18.534], [3.864, 8.7, 17.086], [6.627, 9.212, 15.862], [1.632, 6.559, 13.945], [7.714, 2.408, 17.362], [3.521, 3.944, 18.558], [1.339, 1.707, 15.922], [2.404, 2.868, 18.408], [8.097, 9.48, 15.601], [7.018, 1.084, 17.026], [3.362, 7.828, 12.377], [4.169, 1.476, 10.471], [3.92, 7.493, 16.192]]}, "structure_after_r2SCAN": {"cell_angstrom": [10.5, 10.5, 30.0], "elements": "Si Si O O Si O Si O Si Si O O O O O O Si O O Si O O Si O O O O O Si O O O O Si O O Si Si O O Si O Si Si O O Si Si O O O O O O Si O O O O O O O Si O O Si O Si Si O O Si O O O Hf Hf O Hf Hf O Hf Hf O O O O O O Hf O O O O O O O O O Hf Hf O O O Hf Hf O O O Hf O O O O Hf O Hf O O Hf Hf O Hf Hf Hf Hf O O O O O Hf O Hf O O O O O Hf O O O Hf Pr P O O P O O O O O O O O O O O Pr P P O O P O O O P", "tags": "10101111000111100010000110110000000110011110001110101001110001100001000111221222111212212211122122212112111212222121112212112121112222112121112211111111111111111111111111", "positions_angstrom": [[0.739, 3.669, 11.618], [3.743, 7.962, 6.077], [10.075, 7.721, 12.399], [6.683, 7.696, 7.972], [9.627, 6.306, 11.713], [1.293, 7.898, 9.376], [6.533, 10.183, 11.892], [2.715, 5.627, 9.147], [7.82, 4.75, 7.13], [2.595, 2.684, 7.407], [5.491, 1.182, 6.244], [4.479, 2.812, 12.701], [5.713, 4.932, 12.313], [2.113, 0.757, 13.15], [6.013, 10.056, 10.356], [7.615, 5.301, 8.649], [2.109, 6.927, 8.387], [10.08, 1.79, 8.243], [6.259, 6.731, 10.434], [6.416, 6.373, 8.857], [4.412, 10.348, 8.206], [3.906, 3.559, 7.726], [4.159, 0.345, 6.669], [6.832, 1.107, 12.464], [7.802, 9.165, 12.124], [9.396, 4.462, 6.967], [7.335, 3.644, 18.402], [5.174, 9.587, 12.711], [6.806, 7.455, 6.36], [1.114, 6.364, 7.255], [6.284, 1.548, 8.74], [2.072, 2.208, 8.843], [2.573, 7.153, 5.225], [4.028, 4.717, 8.847], [5.128, 5.672, 8.194], [0.073, 3.427, 10.161], [10.17, 7.997, 9.434], [6.64, 1.864, 7.175], [7.368, 5.939, 6.105], [2.322, 3.385, 11.434], [0.751, 1.006, 12.324], [0.298, 5.187, 12.114], [9.413, 9.164, 11.934], [9.496, 8.738, 6.432], [3.752, 9.564, 5.777], [1.523, 3.654, 6.733], [4.789, 4.257, 13.488], [0.595, 2.042, 9.468], [4.478, 4.0, 10.213], [0.493, 5.216, 5.037], [8.121, 5.936, 12.155], [6.892, 3.44, 6.897], [0.205, 2.536, 12.658], [9.544, 8.254, 7.994], [1.056, 6.641, 5.663], [9.66, 6.602, 10.117], [9.694, 9.236, 10.34], [0.816, 0.98, 10.675], [3.296, 7.754, 7.642], [2.926, 1.389, 6.516], [8.011, 1.134, 6.777], [10.204, 10.329, 12.677], [3.856, 2.853, 11.19], [10.473, 7.84, 5.48], [5.292, 7.533, 5.745], [9.605, 1.288, 6.749], [10.063, 10.273, 6.367], [5.175, 0.604, 9.455], [0.107, 3.94, 6.029], [7.954, 8.522, 5.89], [10.096, 2.412, 5.641], [6.539, 6.218, 11.947], [2.866, 7.213, 16.152], [6.425, 9.831, 21.143], [2.398, 4.612, 23.104], [9.118, 1.111, 24.486], [6.594, 5.296, 16.968], [5.117, 8.116, 22.91], [3.871, 1.113, 24.495], [6.532, 2.862, 23.385], [6.552, 6.425, 21.247], [0.694, 9.684, 17.51], [10.565, 4.587, 20.772], [10.369, 4.615, 22.899], [8.722, 4.618, 20.471], [10.368, 1.114, 22.903], [5.167, 2.866, 24.862], [3.547, 0.992, 20.56], [5.117, 1.116, 22.907], [1.285, 6.363, 23.385], [0.943, 6.362, 21.177], [0.574, 4.912, 18.771], [6.511, 2.778, 21.217], [10.366, 8.114, 22.9], [2.398, 8.115, 23.105], [1.099, 0.79, 18.59], [10.416, 2.865, 24.859], [7.976, 9.864, 24.909], [7.975, 6.359, 24.914], [6.96, 8.114, 20.139], [6.532, 9.863, 23.387], [4.822, 4.293, 17.315], [9.601, 2.671, 17.64], [2.725, 2.863, 24.921], [1.061, 3.289, 17.301], [5.501, 1.107, 20.754], [1.102, 8.169, 18.833], [2.726, 9.864, 24.92], [3.396, 4.973, 13.76], [3.87, 8.113, 24.497], [7.647, 1.113, 23.094], [5.117, 4.62, 22.91], [2.397, 1.113, 23.107], [6.67, 6.085, 18.744], [1.284, 2.862, 23.389], [5.356, 6.791, 16.259], [5.841, 10.428, 17.366], [5.494, 1.122, 18.804], [10.416, 9.859, 24.86], [9.121, 8.109, 24.486], [6.732, 4.653, 20.337], [7.974, 2.86, 24.908], [1.698, 1.109, 20.491], [1.506, 6.364, 17.806], [1.284, 9.862, 23.388], [10.702, 8.152, 20.796], [7.648, 4.613, 23.095], [1.331, 4.984, 16.304], [4.716, 0.896, 15.634], [1.125, 9.85, 21.212], [7.644, 8.111, 23.102], [3.87, 4.613, 24.496], [10.416, 6.36, 24.856], [9.12, 4.61, 24.484], [1.837, 9.906, 15.976], [1.074, 2.889, 21.125], [5.167, 6.364, 24.871], [8.908, 8.209, 20.157], [2.724, 6.364, 24.916], [2.808, 0.831, 15.041], [9.304, 9.931, 16.954], [3.24, 5.758, 18.57], [5.169, 9.865, 24.866], [6.53, 6.36, 23.393], [6.697, 1.887, 14.609], [4.704, 8.229, 13.254], [5.733, 4.007, 14.742], [4.53, 8.562, 14.789], [9.372, 7.126, 15.622], [9.031, 8.542, 14.917], [10.573, 7.505, 16.556], [8.171, 6.616, 16.365], [4.702, 4.139, 19.816], [9.866, 6.209, 14.546], [7.909, 3.729, 16.091], [8.89, 0.623, 14.77], [5.943, 7.309, 13.063], [6.626, 9.014, 18.454], [4.299, 8.963, 17.183], [7.046, 9.796, 15.725], [1.744, 6.31, 14.196], [8.104, 2.839, 17.345], [3.919, 4.348, 18.546], [1.795, 2.247, 15.83], [2.778, 3.294, 18.403], [8.56, 9.932, 15.598], [7.418, 1.504, 17.037], [3.392, 7.71, 12.779], [4.171, 1.435, 10.448], [4.277, 7.826, 16.202]]}, "notes_on_the_results": {"known_limit": "Where our DFT code holds a lanthanide's 4f shell in the core, it uses pslibrary's PAW files with an added f projector. That projector was set by agreement with VASP, so a repeat in VASP isn't wholly independent. "}, "run_times": ["melt and quench of 2 cells with the learned potential PET-MAD, 64 runs (170 atoms): 2,153 to 7,219 s each on 4 vCPUs (AMD EPYC, Intel Xeon).", "r²SCAN relaxation in our DFT code, 128 runs (170 atoms): 154 to 1,458 s each on 16 vCPUs (AMD EPYC, Intel Xeon).", "HSE06 single point in our DFT code, 4 runs (170 atoms): 589 to 889 s each on 16 vCPUs (AMD EPYC, Intel Xeon)."]}